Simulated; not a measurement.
{"formula": "Ba2AlMoO6", "space_group": "I4/mmm", "property": "electronic permittivity and Born charges", "method": {"name": "HSE06 perturbation theory, with the ions held, on the structure from r²SCAN+U (U = 2.7 eV on Mo), in its magnetic order and averaged over that order's domains", "program": "dft", "known_error": "In our tests of HSE06 on 15 magnetic insulators, beside four in which it gave no value or didn't finish, the electronic permittivity was typically 6% from the measured one, and no crystal's mean error was much over 10%, except in two compounds of Eu, whose values were 20 and 51% too high, but no tested crystal had a moment on a 4d or 5d metal."}, "notes": ["The indices and the reflectance, at normal incidence, hold well below the gap and above the vibrations, and the polarisability is by Clausius and Mossotti's relation. A single permittivity is a mean over directions, and the single index and the reflectance follow from the mean electronic permittivity. The principal indices are listed lowest first, and the birefringence is their spread.", "Tensors have x along a and y in the plane of a and b, and a Born tensor is that of the atom at its site's listed position, with a row for each direction of the field. An element's sites are numbered in the structure's order.", "The structure's stability wasn't tested in HSE06.", "The remaining notes are on the crystal's structure and ground state.", "The gap in r²SCAN+U may be too narrow, but a U on Mo or W can also open a gap in a crystal that is really a metal.", "r²SCAN+U can choose the wrong magnetic order, or give one to a crystal that really has none.", "A U can give moments to a compound with one d electron that really has none, as it does the metal SrVO₃, and VO₂, whose ions really pair."], "caution": "Some of these results are doubtful; see the notes after them.", "values": {"electronic_permittivity": 4.67, "refractive_index": 2.16, "principal_refractive_indices": [2.151, 2.151, 2.183], "birefringence": 0.032, "reflectance_below_the_gap": 0.135, "electronic_polarisability_Å3_per_formula_unit": 16.5, "electronic_permittivity_tensor": [[4.63, 0, 0], [0, 4.63, 0], [0, 0, 4.77]], "born_charges_e": [{"site": "Ba", "mean": 2.8, "tensor": [[2.75, 0, 0], [0, 2.75, 0], [0, 0, 2.9]]}, {"site": "Al", "mean": 4.44, "tensor": [[4.41, 0, 0], [0, 4.41, 0], [0, 0, 4.51]]}, {"site": "Mo", "mean": 5.97, "tensor": [[5.66, 0, 0], [0, 5.66, 0], [0, 0, 6.6]]}, {"site": "O1", "mean": -2.71, "tensor": [[-1.94, 0, 0], [0, -1.94, 0], [0, 0, -4.26]]}, {"site": "O2", "mean": -2.65, "tensor": [[-2.92, -0.97, 0], [-0.97, -2.92, 0], [0, 0, -2.1]]}]}, "structure": {"cell": {"a": 5.653, "c": 7.846}, "sites": [["Ba", "4d", 0, 0.5, 0.25], ["Al", "2a", 0, 0, 0], ["Mo", "2b", 0, 0, 0.5], ["O", "4e", 0, 0, 0.2555], ["O", "8h", 0.2443, 0.2443, 0]], "relaxed_in": "r²SCAN+U (U = 2.7 eV on Mo)", "starting_structure": "a calculated one from the Alexandria database"}, "ground_state": {"method": "r²SCAN+U", "program": "dft", "energy_above_hull_meV_per_atom": 59, "magnetic_order": "antiferromagnetic"}, "notes_on_the_results": {"notes": ["Where the gap without exact exchange is narrow or closed, as it is here, HSE06's electronic permittivity can be far off."]}, "run_times": {"this_property": ["HSE06 single point (20 atoms, 32 k-points, spin-polarised): 3.3 min on 16 vCPUs (Intel Xeon).", "HSE06 DFPT permittivity and Born charges with their ground state (20 atoms, 32 k-points, further k-points of its own for the field's response, spin-polarised): 3.8 min on 32 vCPUs (Intel Xeon).", "Together these used 2.9 vCPU-hours."]}}